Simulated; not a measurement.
{"material": "amorphous SiO₂/largely crystalline HfO₂ with an oxide layer of 50% P and 50% Y", "family": "dipole layers between amorphous silica and largely crystalline hafnia", "design": {"dopant": "P", "codopant": "Y", "share": 50}, "added_cations_1e14_per_cm2": {"P": 3.63, "Y": 3.63}, "method": "Learned potentials made this structure. NEP89 quenched the two films, and PET-MAD relaxed them, and then, with every mass set to 25 u, melted the middle of the stack at 5000 K, held it at 3200 K for 4.5 ps, cooled it to 1400 K in 9 ps and then to 100 K, and relaxed it. r²SCAN at 500 eV (PAW, Γ point, dipole correction) then relaxed it for up to 12 steps, towards 0.12 eV/Å. Atoms tagged 0 stayed where the potentials put them, and those tagged 2 moved as one body. A threshold shift is the vacuum step of a blank, which is the same stack with a layer of HfO₂, less this stack's. In trials with P alone, no chain of bonds joined the silica to the hafnia in 3 of 16 cells. The shift of such a cell is that of two separate faces with the oxide between them, and not of a bonded gate stack.", "check_against_measurements": "This method missed its check: for six elements, differences between mean shifts were 0.32 V off, where 0.25 was allowed and predicting no change gives 0.44. That supports a large change's direction, and not its size. The other quantities are unchecked. No measured shift was compared for P. Measured with Y alone, in other stacks: −0.14 V for 0.1 nm of its oxide, and −0.22 V for 0.7 nm (Zheng et al., IEEE Transactions on Electron Devices, 2022).", "limits": "There is no silicon channel, gate metal or fixed charge, and the layer was put at the interface by hand. The potentials have no explicit long-range electrostatics. PET-MAD's energies favour large dipoles more than r²SCAN's do, so it probably exaggerates differences between layers. The slab's free faces can set its gap.", "note": "This is one small glass. Its step scatters by about 0.8 V from glass to glass, so only the mean of many is a prediction. A state's shares are as the DFT code divides it among the atoms, and another division would give other shares.", "caution": "Some of these results are doubtful; see the notes after them.", "zero_of_the_shifts": "The blank only adds HfO₂ to HfO₂, which should shift nothing, yet its vacuum step lies 0.26 ± 0.05 V from that of the stack with no layer, for an unknown cause. So the zero of these shifts is unsure by about that much, and those from the blank were mostly more negative than the measured ones.", "threshold_shift_of_all_cells_V": {"mean": -0.352, "standard_error": 0.103, "cells": 126, "mean_from_the_stack_with_no_layer": -0.091}, "r2SCAN": {"vacuum_step_hafnia_less_silica_eV": -1.177, "slab_gap_eV": 4.434, "highest_filled_state_shares": {"Si": 0.0, "O": 0.95, "Hf": 0.05, "P": 0.0, "Y": 0.0}, "lowest_empty_state_shares": {"Si": 0.0, "O": 0.46, "Hf": 0.43, "P": 0.0, "Y": 0.11}, "threshold_shift_V": -0.618, "largest_force_left_eV_per_angstrom": 0.063, "dopants": {"P": {"effective_coordination_number": 3.92, "oxygen_bond_angstrom": 1.539, "share_of_its_oxygens_on_Si": 0.07, "share_of_its_oxygens_on_Hf": 0.47}, "Y": {"effective_coordination_number": 5.1, "oxygen_bond_angstrom": 2.252, "share_of_its_oxygens_on_Si": 0.05, "share_of_its_oxygens_on_Hf": 0.65}}, "Si_O_Si_bridges": 47, "oxygens_on_one_Si": 2, "O_O_bonds": 0}, "structure_from_the_learned_potentials": {"cell_angstrom": [10.5, 10.5, 30.0], "elements": "Si O O Si O O Si O O O O O O O O O O O Si Si O Si O O O O Si Si O O Si O O Si Si O Si O Si Si O O O O Si Si O O O O O O O Si Si O O O Si Si Si O O Si O O O Si O O O Si O O O O Hf O O O O Hf O O O O Hf O O O O O O Hf O Hf O O Hf O O O O Hf Hf Hf Hf Hf O Hf Hf Hf Hf O Hf Hf Hf O Hf O O O O Hf O Hf O O O O O O O O O O Hf O O Hf O Hf O O O O O O P O O Y O O O O O Y O O Y O Y P O P O P", "tags": "001001101000110110010000100110111011001001111000011011011100100101110101111211211112112222121222212212221121211121221122111221112212122211222112111111111111111111111111", "positions_angstrom": [[9.808, 4.388, 6.058], [6.827, 3.411, 7.852], [9.768, 6.673, 12.085], [0.954, 9.727, 6.505], [6.502, 7.398, 5.509], [4.914, 6.735, 9.91], [2.946, 4.496, 9.244], [2.878, 5.903, 8.414], [8.642, 7.659, 9.825], [0.759, 0.532, 5.52], [5.803, 4.938, 6.061], [9.678, 7.114, 7.513], [5.414, 5.714, 12.254], [4.624, 0.938, 11.613], [9.866, 4.404, 7.673], [3.086, 8.382, 9.25], [10.146, 1.481, 11.985], [4.779, 7.23, 7.346], [6.358, 0.833, 6.493], [9.028, 1.503, 10.751], [8.28, 4.0, 5.664], [10.03, 7.358, 5.95], [0.396, 3.266, 5.565], [7.738, 0.859, 7.392], [8.055, 4.726, 12.116], [0.888, 8.255, 5.824], [6.811, 3.658, 6.255], [9.766, 7.925, 11.006], [2.496, 9.921, 11.294], [4.859, 0.7, 7.209], [10.319, 4.009, 9.139], [3.148, 7.348, 11.709], [6.376, 4.537, 10.135], [3.263, 0.778, 7.644], [5.826, 3.44, 9.087], [3.308, 4.861, 10.808], [3.914, 7.117, 8.69], [10.159, 9.804, 7.527], [6.023, 1.753, 11.392], [6.037, 6.415, 6.705], [4.265, 3.652, 8.671], [0.181, 4.052, 12.064], [5.986, 2.003, 9.792], [1.457, 3.814, 9.174], [4.195, 6.173, 11.26], [0.844, 1.93, 6.37], [7.196, 6.24, 7.863], [6.655, 10.052, 5.512], [10.175, 5.834, 5.383], [2.115, 2.05, 11.235], [9.821, 5.267, 10.017], [2.39, 1.992, 6.933], [0.812, 8.016, 10.47], [3.157, 0.835, 10.859], [7.415, 8.677, 5.906], [9.366, 9.245, 11.768], [9.445, 2.832, 9.907], [3.269, 0.911, 9.249], [9.21, 0.554, 8.039], [8.287, 7.394, 8.281], [0.888, 2.589, 12.143], [6.299, 2.237, 5.649], [8.869, 8.301, 5.262], [2.35, 8.415, 10.717], [10.222, 1.77, 7.57], [8.798, 8.221, 14.607], [5.938, 3.12, 12.279], [6.48, 4.566, 11.751], [7.6, 8.695, 7.549], [9.092, 0.362, 9.625], [2.43, 9.941, 7.173], [9.556, 5.156, 11.614], [4.453, 2.968, 20.417], [8.93, 8.301, 20.059], [3.151, 2.908, 17.794], [6.24, 8.973, 24.727], [7.643, 4.868, 17.0], [2.813, 7.801, 20.419], [2.741, 8.976, 24.728], [1.368, 2.766, 20.122], [9.678, 0.315, 21.064], [9.83, 9.066, 18.482], [5.897, 3.993, 17.626], [4.486, 6.571, 22.724], [9.815, 5.58, 20.899], [6.134, 7.756, 20.352], [4.484, 2.573, 24.3], [9.738, 6.534, 24.685], [0.988, 9.295, 22.915], [2.738, 3.721, 24.738], [8.6, 8.025, 17.128], [6.235, 1.28, 24.671], [3.789, 0.627, 18.576], [2.738, 10.41, 23.195], [0.98, 1.325, 22.715], [6.24, 10.411, 23.198], [4.484, 1.32, 22.715], [9.584, 4.99, 17.344], [9.739, 10.415, 23.201], [9.74, 8.978, 24.733], [1.397, 5.197, 18.873], [4.489, 9.293, 22.909], [7.988, 1.324, 22.719], [4.49, 7.827, 24.305], [1.039, 0.925, 20.661], [7.891, 1.005, 20.299], [0.985, 2.573, 24.305], [2.002, 1.08, 17.611], [6.233, 3.722, 24.728], [2.964, 4.002, 19.437], [7.83, 6.759, 20.572], [9.185, 1.471, 16.779], [7.991, 7.827, 24.306], [6.259, 5.255, 21.156], [6.236, 5.161, 23.204], [2.737, 5.162, 23.211], [4.468, 6.765, 20.646], [10.173, 2.168, 15.05], [0.989, 7.829, 24.31], [9.736, 1.282, 24.676], [8.136, 2.978, 20.114], [2.807, 0.166, 21.109], [6.781, 10.099, 13.552], [9.738, 5.164, 23.212], [7.991, 6.573, 22.723], [1.194, 6.654, 20.43], [7.612, 5.425, 18.971], [6.257, 0.08, 21.072], [7.989, 4.047, 22.918], [7.992, 9.296, 22.913], [4.478, 5.358, 19.223], [2.738, 6.534, 24.681], [10.456, 10.095, 16.567], [2.734, 1.28, 24.666], [0.987, 4.048, 22.923], [6.241, 6.531, 24.676], [4.57, 0.969, 20.418], [8.596, 0.359, 18.49], [4.483, 4.044, 22.913], [7.986, 2.575, 24.305], [9.735, 3.724, 24.737], [6.215, 3.899, 19.63], [2.661, 5.307, 21.121], [0.984, 6.576, 22.727], [7.625, 1.318, 11.576], [8.014, 0.3, 15.512], [1.128, 4.271, 15.459], [6.6, 8.768, 15.738], [1.119, 9.426, 15.67], [2.06, 1.917, 15.766], [7.382, 6.402, 15.694], [0.848, 6.047, 16.867], [0.855, 9.899, 14.258], [1.058, 7.909, 15.794], [0.189, 2.232, 17.836], [0.586, 7.528, 18.648], [1.594, 2.641, 13.58], [5.14, 1.958, 17.233], [5.504, 0.524, 15.618], [0.946, 10.358, 18.973], [9.986, 3.958, 19.281], [2.382, 9.946, 16.377], [9.254, 10.193, 13.553], [6.64, 10.229, 15.032], [6.189, 1.726, 19.13], [7.923, 7.849, 15.759], [7.905, 2.921, 16.601], [1.083, 2.818, 15.04]]}, "structure_after_r2SCAN": {"cell_angstrom": [10.5, 10.5, 30.0], "elements": "Si O O Si O O Si O O O O O O O O O O O Si Si O Si O O O O Si Si O O Si O O Si Si O Si O Si Si O O O O Si Si O O O O O O O Si Si O O O Si Si Si O O Si O O O Si O O O Si O O O O Hf O O O O Hf O O O O Hf O O O O O O Hf O Hf O O Hf O O O O Hf Hf Hf Hf Hf O Hf Hf Hf Hf O Hf Hf Hf O Hf O O O O Hf O Hf O O O O O O O O O O Hf O O Hf O Hf O O O O O O P O O Y O O O O O Y O O Y O Y P O P O P", "tags": "001001101000110110010000100110111011001001111000011011011100100101110101111211211112112222121222212212221121211121221122111221112212122211222112111111111111111111111111", "positions_angstrom": [[9.808, 4.388, 6.058], [6.827, 3.411, 7.852], [9.781, 6.636, 12.102], [0.954, 9.727, 6.505], [6.502, 7.398, 5.509], [4.906, 6.733, 9.913], [2.939, 4.489, 9.236], [2.878, 5.903, 8.414], [8.644, 7.646, 9.834], [0.759, 0.532, 5.52], [5.803, 4.938, 6.061], [9.678, 7.114, 7.513], [5.4, 5.696, 12.253], [4.607, 0.937, 11.605], [9.866, 4.404, 7.673], [3.064, 8.37, 9.254], [10.09, 1.43, 12.063], [4.779, 7.23, 7.346], [6.358, 0.833, 6.493], [9.024, 1.452, 10.793], [8.28, 4.0, 5.664], [10.03, 7.358, 5.95], [0.396, 3.266, 5.565], [7.738, 0.859, 7.392], [8.047, 4.715, 12.123], [0.888, 8.255, 5.824], [6.811, 3.658, 6.255], [9.732, 7.913, 11.056], [2.498, 9.911, 11.303], [4.859, 0.7, 7.209], [10.318, 3.964, 9.143], [3.128, 7.332, 11.702], [6.378, 4.532, 10.134], [3.263, 0.778, 7.644], [5.825, 3.441, 9.086], [3.307, 4.851, 10.798], [3.914, 7.117, 8.69], [10.159, 9.804, 7.527], [6.009, 1.739, 11.38], [6.037, 6.415, 6.705], [4.265, 3.652, 8.671], [0.166, 4.004, 12.157], [5.976, 2.003, 9.785], [1.464, 3.78, 9.167], [4.184, 6.164, 11.26], [0.844, 1.93, 6.37], [7.196, 6.24, 7.863], [6.655, 10.052, 5.512], [10.175, 5.834, 5.383], [2.098, 2.023, 11.436], [9.848, 5.211, 10.052], [2.39, 1.992, 6.933], [0.775, 8.062, 10.518], [3.121, 0.845, 10.892], [7.415, 8.677, 5.906], [9.275, 9.178, 11.891], [9.455, 2.784, 9.937], [3.203, 0.95, 9.267], [9.21, 0.554, 8.039], [8.287, 7.394, 8.281], [0.823, 2.522, 12.324], [6.299, 2.237, 5.649], [8.869, 8.301, 5.262], [2.332, 8.41, 10.723], [10.222, 1.77, 7.57], [8.532, 8.127, 14.921], [5.94, 3.107, 12.269], [6.476, 4.557, 11.748], [7.6, 8.695, 7.549], [9.104, 0.336, 9.632], [2.43, 9.941, 7.173], [9.569, 5.113, 11.648], [4.174, 2.822, 20.843], [8.662, 8.17, 20.443], [2.874, 2.791, 18.228], [5.98, 8.854, 25.174], [7.389, 4.836, 17.426], [2.572, 7.655, 20.859], [2.481, 8.857, 25.176], [1.042, 2.683, 20.572], [9.415, 0.185, 21.493], [9.602, 8.978, 18.901], [5.663, 3.887, 18.029], [4.226, 6.452, 23.171], [9.56, 5.472, 21.323], [5.88, 7.601, 20.784], [4.224, 2.454, 24.747], [9.478, 6.416, 25.132], [0.728, 9.176, 23.362], [2.478, 3.602, 25.185], [8.366, 8.07, 17.467], [5.975, 1.161, 25.118], [3.528, 0.514, 18.966], [2.478, 10.291, 23.642], [0.72, 1.206, 23.162], [5.98, 10.292, 23.645], [4.224, 1.201, 23.162], [9.34, 5.015, 17.734], [9.479, 10.296, 23.648], [9.48, 8.859, 25.18], [1.142, 5.094, 19.293], [4.229, 9.174, 23.356], [7.728, 1.205, 23.166], [4.23, 7.708, 24.752], [0.766, 0.837, 21.099], [7.638, 0.895, 20.706], [0.725, 2.454, 24.752], [1.742, 0.957, 17.963], [5.973, 3.603, 25.175], [2.671, 3.859, 19.894], [7.585, 6.629, 21.021], [8.986, 1.403, 17.158], [7.731, 7.708, 24.753], [6.003, 5.112, 21.592], [5.976, 5.042, 23.651], [2.477, 5.043, 23.658], [4.22, 6.608, 21.086], [9.958, 2.093, 15.396], [0.729, 7.71, 24.757], [9.476, 1.163, 25.123], [7.889, 2.858, 20.549], [2.538, 0.082, 21.546], [6.624, 10.113, 13.857], [9.478, 5.046, 23.659], [7.731, 6.454, 23.17], [0.938, 6.538, 20.849], [7.386, 5.286, 19.407], [6.003, -0.021, 21.502], [7.729, 3.928, 23.365], [7.732, 9.177, 23.36], [4.217, 5.193, 19.663], [2.478, 6.415, 25.128], [10.292, 10.053, 17.002], [2.474, 1.161, 25.113], [0.727, 3.929, 23.37], [5.981, 6.412, 25.123], [4.304, 0.83, 20.828], [8.378, 0.293, 18.887], [4.223, 3.925, 23.36], [7.726, 2.456, 24.752], [9.475, 3.605, 25.184], [5.941, 3.774, 20.042], [2.396, 5.171, 21.561], [0.724, 6.457, 23.174], [7.587, 1.254, 11.573], [7.887, 0.262, 15.801], [0.927, 4.179, 15.746], [6.385, 8.795, 16.054], [0.872, 9.328, 16.054], [1.851, 1.838, 16.092], [7.103, 6.4, 16.139], [0.669, 5.917, 17.247], [0.552, 9.773, 14.643], [0.774, 7.817, 16.216], [-0.011, 2.168, 18.198], [0.355, 7.441, 19.071], [1.347, 2.529, 13.847], [4.862, 1.87, 17.639], [5.381, 0.579, 15.931], [0.706, 10.293, 19.396], [9.692, 3.881, 19.66], [2.175, 9.842, 16.688], [9.029, 10.014, 13.753], [6.491, 10.253, 15.343], [5.923, 1.624, 19.548], [7.677, 7.834, 16.118], [7.771, 2.899, 17.113], [0.87, 2.719, 15.338]]}, "notes_on_the_results": {"known_limit": "The melt's height was fixed by an assumed volume for each oxide, mostly near its crystal's, so the added thickness largely repeats that input, and says little about which volumes suit a glass. Also, the blank's own HfO₂ opens about two Si–O–Si bridges a cell, and leaves about four more oxygens on one Si, so a gain in bridges against the blank needn't mean that a layer makes any. "}, "run_times": ["melt and quench of 2 cells with the learned potential PET-MAD, 64 runs (168 atoms): 2,067 to 4,628 s each on 4 vCPUs (AMD EPYC, Intel Xeon).", "r²SCAN relaxation, 128 runs (168 atoms): 126 to 1,154 s each on 16 vCPUs (AMD EPYC, Intel Xeon).", "HSE06 single point, 4 runs (168 atoms): 426 to 1,003 s each on 16 vCPUs (AMD EPYC, Intel Xeon)."]}